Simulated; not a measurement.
{"material": "amorphous SiO₂/largely crystalline HfO₂ with an oxide layer of 75% Nd and 25% Sr", "family": "dipole layers between amorphous silica and largely crystalline hafnia", "design": {"dopant": "Nd", "codopant": "Sr", "share": 25}, "added_cations_1e14_per_cm2": {"Nd": 5.44, "Sr": 1.81}, "method": "Learned potentials made this structure. NEP89 quenched the two films, and PET-MAD relaxed them, and then, with every mass set to 25 u, melted the middle of the stack at 5000 K, held it at 3200 K for 4.5 ps, cooled it to 1400 K in 9 ps and then to 100 K, and relaxed it. r²SCAN in our DFT code at 500 eV (PAW, Γ point, dipole correction) then relaxed it for up to 12 steps, towards 0.12 eV/Å. Atoms tagged 0 stayed where the potentials put them, and those tagged 2 moved as one body. The undoped stacks' and crystalline oxides' values were calculated beforehand in our DFT code, with the same PAW files. A threshold shift is the vacuum step of a blank, which is the same stack with a layer of HfO₂, less this stack's. The learned potential is poor for open 4f shells, so it melted La in place of Nd, and only the DFT relaxation tells the two apart. There Nd is trivalent, with its 4f electrons held in the core, so their levels are left out of the gap.", "check_against_measurements": "This method missed its check: for six elements, differences between mean shifts were 0.32 V off, where 0.25 was allowed and predicting no change gives 0.44. That supports a large change's direction, and not its size. The other quantities are unchecked. No measured shift was compared for Nd. Measured with Sr alone, in other stacks: the most negative of five caps of unknown dose (Kirsch et al., Applied Physics Letters, 2008), whose shifts were 0.25 to 0.6 V in size (Sivasubramani et al., VLSI Symposium 2007).", "limits": "There is no silicon channel, gate metal or fixed charge, and the layer was put at the interface by hand. The potentials have no explicit long-range electrostatics. PET-MAD's energies favour large dipoles more than r²SCAN's do, so it probably exaggerates differences between layers. The slab's free faces can set its gap. The melt's height is fixed by an assumed volume for each oxide, which the added thickness mostly repeats.", "note": "This is one small glass. Its step scatters from glass to glass by 0.6 to 1.2 V, depending on the layer, so only the mean of many is a prediction. A state's shares are as our DFT code divides it among the atoms, and another division would give other shares.", "caution": "Some of these results are doubtful; see the notes after them.", "zero_of_the_shifts": "The blank only adds HfO₂ to HfO₂, which should shift nothing, yet its vacuum step lies 0.26 ± 0.05 V from that of the stack with no layer, for an unknown cause. So the zero of these shifts is unsure by about that much, and those from the blank were mostly more negative than the measured ones.", "threshold_shift_of_all_cells_V": {"mean": -0.916, "standard_error": 0.079, "cells": 127, "mean_from_the_stack_with_no_layer": -0.652}, "r2SCAN": {"vacuum_step_hafnia_less_silica_eV": -0.028, "slab_gap_eV": 4.131, "highest_filled_state_shares": {"Si": 0.0, "O": 0.95, "Hf": 0.05, "Nd": 0.0, "Sr": 0.0}, "lowest_empty_state_shares": {"Si": 0.21, "O": 0.66, "Hf": 0.01, "Nd": 0.05, "Sr": 0.07}, "threshold_shift_V": -1.5, "largest_force_left_eV_per_angstrom": 0.324, "dopants": {"Nd": {"effective_coordination_number": 5.47, "oxygen_bond_angstrom": 2.415, "share_of_its_oxygens_on_Si": 0.61, "share_of_its_oxygens_on_Hf": 0.64}, "Sr": {"effective_coordination_number": 5.62, "oxygen_bond_angstrom": 2.574, "share_of_its_oxygens_on_Si": 0.54, "share_of_its_oxygens_on_Hf": 0.62}}, "Si_O_Si_bridges": 39, "oxygens_on_one_Si": 18, "O_O_bonds": 0}, "structure_from_the_learned_potentials": {"cell_angstrom": [10.5, 10.5, 29.0], "elements": "Si O O O O O O O O O Si O Si O O Si Si Si O O O O Si O O O O O Si O O Si O O O Si Si O O O O O O O O Si O Si O O Si Si Si O Si Si Si Si O O Si O O Si O O O Si O O Si O O O Hf Hf Hf O O Hf Hf O O O O Hf O O O Hf O O Hf O O O Hf O O Hf Hf Hf O Hf O O O O Hf O Hf O O O Hf Hf O O O O Hf O Hf O Hf O O O O Hf O O O O O O O Hf O O O O Hf Hf O O O Nd O Nd Nd O Nd Nd O O Sr O O O Nd Sr O", "tags": "1011111110001011000010010010010011111100010010001011111110001100110001112112111111112222111212121212212112212222211121222121221212221121112112221111111111111111111", "positions_angstrom": [[5.555, 4.752, 12.085], [1.604, 3.578, 8.547], [9.077, 1.607, 9.606], [0.46, 2.714, 10.801], [4.614, 5.571, 13.08], [8.146, 9.777, 9.855], [8.236, 0.425, 15.238], [5.468, 5.081, 10.516], [5.639, 9.344, 10.469], [5.848, 6.997, 8.909], [1.526, 3.075, 7.013], [8.261, 9.441, 5.282], [7.76, 4.57, 14.038], [1.726, 1.472, 6.948], [7.812, 8.596, 12.148], [5.01, 2.818, 17.054], [8.939, 3.014, 5.928], [4.393, 4.19, 6.955], [9.164, 0.213, 7.405], [5.529, 4.785, 5.897], [4.476, 1.245, 10.19], [5.599, 0.946, 6.111], [9.341, 0.075, 5.788], [3.782, 1.315, 12.754], [7.541, 5.536, 7.467], [2.897, 3.779, 6.35], [7.554, 8.153, 18.338], [0.413, 10.182, 5.526], [8.28, 0.438, 8.726], [1.504, 6.985, 12.316], [4.138, 5.215, 8.188], [7.196, 8.347, 5.914], [1.192, 5.192, 10.484], [6.862, 0.557, 11.986], [0.613, 0.001, 10.072], [10.222, 1.227, 10.72], [1.562, 9.357, 9.39], [7.12, 4.944, 12.532], [1.435, 9.415, 7.766], [3.192, 10.084, 5.878], [8.231, 4.339, 5.225], [2.993, 3.256, 10.939], [5.116, 2.912, 7.651], [6.744, 0.899, 8.441], [8.372, 6.609, 9.634], [7.1, 5.345, 5.907], [7.702, 2.66, 6.952], [7.386, 6.855, 8.41], [3.016, 9.573, 10.052], [7.171, 6.848, 5.227], [1.63, 3.649, 10.154], [4.695, 6.033, 9.459], [4.131, 2.172, 11.45], [9.842, 0.731, 12.193], [4.492, 10.176, 9.721], [7.105, 9.682, 11.185], [3.291, 0.107, 13.837], [1.708, 10.411, 6.509], [7.702, 8.119, 7.444], [9.097, 1.572, 5.137], [10.308, 4.73, 15.062], [2.478, 8.999, 15.996], [4.488, 10.1, 8.107], [6.295, 1.896, 7.249], [1.074, 7.884, 9.927], [5.302, 3.122, 12.118], [5.653, 8.899, 5.932], [4.717, 10.113, 6.498], [10.487, 3.394, 6.439], [7.936, 2.98, 14.091], [1.873, 6.704, 10.797], [3.404, 6.656, 10.229], [4.647, 5.972, 23.863], [6.953, 5.336, 15.195], [7.66, 6.273, 16.994], [6.086, 9.475, 22.336], [7.372, 0.639, 19.769], [6.311, 5.985, 20.177], [3.7, 0.814, 15.26], [9.75, 8.181, 19.011], [7.711, 9.546, 16.604], [1.165, 7.606, 18.067], [6.006, 2.292, 20.265], [7.663, 7.787, 15.626], [2.206, 5.974, 23.812], [0.836, 2.474, 22.331], [9.898, 9.474, 23.863], [4.971, 0.725, 22.045], [0.819, 2.318, 20.067], [3.838, 5.395, 17.596], [2.213, 4.425, 18.118], [10.22, 7.724, 22.048], [8.255, 2.555, 17.2], [4.972, 7.723, 22.05], [6.173, 9.55, 20.184], [10.222, 4.225, 22.047], [0.808, 8.043, 16.064], [2.206, 2.474, 23.804], [0.856, 6.294, 20.225], [8.752, 4.222, 23.44], [6.089, 2.474, 22.341], [0.341, 0.743, 18.956], [9.898, 5.973, 23.863], [6.789, 4.066, 19.703], [9.113, 10.155, 19.613], [4.971, 4.223, 22.049], [2.247, 0.722, 21.849], [8.378, 2.596, 19.292], [0.837, 5.975, 22.337], [2.206, 9.478, 23.81], [3.499, 4.222, 23.437], [7.456, 2.477, 23.819], [7.499, 4.219, 21.856], [3.925, 8.873, 18.746], [3.688, 10.207, 17.078], [5.648, 7.747, 19.224], [7.499, 0.729, 21.856], [6.391, 2.572, 16.276], [7.498, 7.724, 21.855], [4.646, 9.473, 23.86], [3.5, 0.722, 23.435], [9.443, 4.232, 16.336], [6.086, 5.973, 22.339], [5.705, 6.606, 17.46], [3.5, 7.722, 23.438], [7.456, 9.477, 23.81], [3.842, 6.453, 19.348], [2.249, 4.225, 21.85], [0.887, 9.278, 20.078], [8.751, 7.723, 23.439], [9.9, 2.472, 23.86], [10.22, 0.723, 22.045], [4.492, 1.482, 17.768], [7.386, 0.715, 17.791], [4.647, 2.471, 23.863], [4.043, 3.738, 16.127], [3.521, 6.349, 15.832], [2.311, 7.742, 19.695], [7.456, 5.975, 23.812], [9.315, 6.371, 18.212], [7.546, 4.414, 17.922], [2.249, 7.723, 21.854], [0.836, 9.474, 22.335], [8.752, 0.723, 23.439], [10.329, 8.956, 14.58], [9.278, 5.215, 13.849], [5.08, 3.873, 18.396], [0.191, 4.5, 18.937], [0.736, 6.045, 15.393], [10.451, 1.076, 14.586], [2.814, 4.8, 14.385], [0.77, 3.541, 14.504], [10.13, 8.713, 12.397], [6.338, 1.242, 14.035], [2.108, 0.466, 18.184], [5.643, 9.487, 16.369], [9.003, 4.84, 10.846], [4.337, 9.383, 13.629], [10.087, 1.655, 17.289], [1.716, 0.022, 13.549], [5.306, 7.639, 14.806], [3.348, 2.201, 19.814], [9.833, 9.117, 17.233]]}, "structure_after_r2SCAN": {"cell_angstrom": [10.5, 10.5, 29.0], "elements": "Si O O O O O O O O O Si O Si O O Si Si Si O O O O Si O O O O O Si O O Si O O O Si Si O O O O O O O O Si O Si O O Si Si Si O Si Si Si Si O O Si O O Si O O O Si O O Si O O O Hf Hf Hf O O Hf Hf O O O O Hf O O O Hf O O Hf O O O Hf O O Hf Hf Hf O Hf O O O O Hf O Hf O O O Hf Hf O O O O Hf O Hf O Hf O O O O Hf O O O O O O O Hf O O O O Hf Hf O O O Nd O Nd Nd O Nd Nd O O Sr O O O Nd Sr O", "tags": "1011111110001011000010010010010011111100010010001011111110001100110001112112111111112222111212121212212112212222211121222121221212221121112112221111111111111111111", "positions_angstrom": [[5.486, 4.652, 12.04], [1.604, 3.578, 8.547], [9.06, 1.676, 9.509], [0.396, 2.808, 10.772], [4.626, 5.658, 12.92], [8.165, 9.816, 9.878], [7.986, 0.427, 14.862], [5.452, 4.97, 10.456], [5.61, 9.39, 10.418], [5.848, 6.997, 8.909], [1.526, 3.075, 7.013], [8.261, 9.441, 5.282], [7.721, 4.51, 13.946], [1.726, 1.472, 6.948], [7.74, 8.653, 12.097], [4.65, 2.98, 16.57], [8.939, 3.014, 5.928], [4.393, 4.19, 6.955], [9.164, 0.213, 7.405], [5.529, 4.785, 5.897], [4.495, 1.378, 10.021], [5.599, 0.946, 6.111], [9.341, 0.075, 5.788], [3.438, 1.146, 12.35], [7.541, 5.536, 7.467], [2.897, 3.779, 6.35], [7.271, 8.235, 17.987], [0.413, 10.182, 5.526], [8.28, 0.438, 8.726], [1.631, 6.894, 12.327], [4.138, 5.215, 8.188], [7.196, 8.347, 5.914], [1.144, 5.29, 10.392], [6.729, 0.634, 11.926], [0.576, 0.081, 10.02], [10.174, 1.318, 10.646], [1.561, 9.439, 9.395], [7.071, 4.578, 12.424], [1.435, 9.415, 7.766], [3.192, 10.084, 5.878], [8.231, 4.339, 5.225], [2.938, 3.368, 10.864], [5.116, 2.912, 7.651], [6.744, 0.899, 8.441], [8.392, 6.648, 9.619], [7.1, 5.345, 5.907], [7.702, 2.66, 6.952], [7.386, 6.855, 8.41], [2.998, 9.699, 10.051], [7.171, 6.848, 5.227], [1.565, 3.737, 10.124], [4.712, 6.012, 9.456], [4.0, 2.191, 11.318], [9.684, 0.819, 12.07], [4.484, 10.267, 9.702], [7.043, 9.761, 11.171], [2.995, -0.007, 13.476], [1.708, 10.411, 6.509], [7.702, 8.119, 7.444], [9.097, 1.572, 5.137], [10.258, 4.723, 14.833], [2.146, 9.178, 15.647], [4.488, 10.1, 8.107], [6.295, 1.896, 7.249], [1.093, 7.981, 10.01], [5.043, 3.076, 12.228], [5.653, 8.899, 5.932], [4.717, 10.113, 6.498], [10.487, 3.394, 6.439], [8.108, 2.997, 14.392], [1.909, 6.746, 10.778], [3.423, 6.685, 10.188], [4.333, 6.114, 23.366], [6.824, 5.401, 14.902], [7.365, 6.385, 16.719], [5.772, 9.617, 21.839], [7.096, 0.814, 19.286], [6.061, 6.08, 19.675], [3.402, 0.841, 14.831], [9.467, 8.208, 18.727], [7.536, 9.605, 16.269], [0.908, 7.589, 17.656], [5.712, 2.438, 19.764], [7.407, 7.842, 15.313], [1.891, 6.116, 23.314], [0.521, 2.616, 21.834], [9.583, 9.615, 23.365], [4.657, 0.866, 21.548], [0.483, 2.446, 19.584], [3.523, 5.533, 17.196], [1.983, 4.507, 17.831], [9.906, 7.866, 21.551], [7.957, 2.621, 16.558], [4.658, 7.864, 21.552], [5.87, 9.718, 19.7], [9.907, 4.366, 21.55], [0.579, 8.085, 15.718], [1.891, 2.616, 23.307], [0.507, 6.454, 19.773], [8.437, 4.364, 22.943], [5.774, 2.615, 21.844], [0.026, 0.825, 18.515], [9.583, 6.115, 23.365], [6.566, 4.154, 19.186], [8.792, 10.239, 19.15], [4.657, 4.364, 21.551], [1.933, 0.863, 21.352], [8.14, 2.726, 18.828], [0.522, 6.116, 21.839], [1.891, 9.619, 23.312], [3.185, 4.363, 22.94], [7.142, 2.618, 23.321], [7.185, 4.361, 21.358], [3.642, 8.985, 18.298], [3.393, 10.341, 16.71], [5.371, 7.872, 18.848], [7.185, 0.871, 21.359], [5.969, 2.618, 15.73], [7.184, 7.865, 21.358], [4.332, 9.614, 23.363], [3.185, 0.864, 22.937], [9.503, 4.316, 16.198], [5.771, 6.114, 21.841], [5.393, 6.773, 17.036], [3.186, 7.864, 22.941], [7.142, 9.619, 23.312], [3.568, 6.578, 18.966], [1.935, 4.367, 21.353], [0.6, 9.406, 19.606], [8.436, 7.865, 22.942], [9.585, 2.614, 23.363], [9.906, 0.865, 21.547], [4.121, 1.658, 17.309], [7.071, 0.863, 17.312], [4.332, 2.613, 23.366], [3.686, 3.925, 15.677], [3.253, 6.561, 15.461], [2.044, 7.861, 19.244], [7.142, 6.116, 23.314], [8.936, 6.384, 18.024], [7.226, 4.428, 17.334], [1.934, 7.865, 21.357], [0.522, 9.616, 21.838], [8.437, 0.865, 22.942], [10.023, 9.034, 14.325], [9.192, 5.186, 13.618], [4.811, 4.022, 17.9], [-0.096, 4.564, 18.547], [0.615, 6.096, 15.05], [10.233, 1.06, 14.4], [2.571, 5.079, 13.932], [0.71, 3.571, 14.211], [10.045, 8.892, 12.159], [5.892, 0.978, 13.981], [1.799, 0.592, 17.751], [5.453, 9.675, 15.872], [8.984, 4.874, 10.869], [4.176, 9.378, 13.337], [9.763, 1.602, 16.777], [1.44, -0.181, 13.156], [5.134, 7.638, 14.548], [2.99, 2.522, 19.312], [9.581, 9.088, 16.905]]}, "notes_on_the_results": {"known_limit": "Where our DFT code holds a lanthanide's 4f shell in the core, it uses pslibrary's PAW files with an added f projector. That projector was set by agreement with VASP, so a repeat in VASP isn't wholly independent. "}, "run_times": ["melt and quench of 2 cells with the learned potential PET-MAD, 64 runs (163 atoms): 2,033 to 6,012 s each on 4 vCPUs (AMD EPYC, Intel Xeon).", "r²SCAN relaxation in our DFT code, 127 runs (163 atoms): 137 to 803 s each on 16 vCPUs (AMD EPYC, Intel Xeon).", "HSE06 single point in our DFT code, 4 runs (163 atoms): 498 to 912 s each on 16 vCPUs (AMD EPYC, Intel Xeon)."]}